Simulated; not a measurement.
{"formula": "Y2Pt2In", "space_group": "P4/mbm", "property": "optical response and colour of a metal", "method": {"name": "r²SCAN", "program": "dft", "known_error": "In our tests on 21 metals, its reflectance near 633 nm missed the measured one by 4 percentage points in the median, but by 19 to 28 in copper, TiN and AuAl₂, and in an earlier test by 38 in VN."}, "notes": ["The spectrum is that of independent particles, without local fields or spin–orbit coupling. The free electrons' damping isn't calculated, but taken as 0.1 eV. The transitions between bands are smeared by 0.1 eV, and their lifetimes, which would smooth peaks and dips, are left out.", "A reflectance is a flat surface's at normal incidence, and the colour is that of its mirror reflection in daylight. They and ε are means over polarisations. The film is free-standing and has that mean ε, and the sunlight is AM1.5G. The sphere is far smaller than the wavelength, and a value for a range is a mean over photon energy. The dip is the lowest clear local minimum from 390 to 750 nm, and its place is only rough.", "The lowest plasmon is taken as the first energy at which ε₁ rises through zero with an ε₂ under 2, or under 5 if that zero is sharp. The strongest peak of energy loss can lie far higher. Over 8 eV ε₁ often grazes zero, so the plasmon can be many eV wide, and another zero could have counted. Its energy hasn't been tested against measurement."], "caution": "The crystal's structure or ground state is in some doubt; see the notes after the results.", "structure": {"cell": {"a": 7.718, "c": 3.691}, "sites": [["Y", "4g", 0.1702, 0.6702, 0], ["Pt", "4h", 0.3694, 0.8694, 0.5], ["In", "2b", 0, 0, 0.5]], "relaxed_in": "r²SCAN", "starting_structure": "a calculated one from the Materials Cloud three-dimensional crystals database, as copied in the data set Massive Atomic Diversity"}, "values": {"unscreened_plasma_energy_of_free_electrons_eV": 4.38, "least_unscreened_plasma_energy_over_polarisations_eV": 4.25, "polarisation_of_plasmon_and_onset": "none, as they are those of the mean ε", "lowest_plasmon_eV": 12.95, "interband_onset_eV": null, "reflectance_percent": {"450 nm": 49, "550 nm": 52, "633 nm": 52, "650 nm": 51}, "permittivity_at_633_nm": {"ε1": -0.58, "ε2": 17}, "dip_in_reflectance": {"wavelength_nm": 400, "reflectance_percent": 43}, "interband_ε2": {"0.5 eV": 65, "0.75 eV": 53, "1 eV": 34, "1.25 eV": 22, "1.5 eV": 17, "2 eV": 17, "3 eV": 11, "5 eV": 5.7}, "plasmonic_quality_−ε1/ε2_at_633_nm": 0.03, "colour_CIELAB": {"L*": 77, "a*": 0, "b*": 4, "C*": 4}, "sunlight_absorbed_by_an_opaque_piece_percent": 40, "daylight_through_a_10_nm_film_percent": 28, "width_of_hyperbolic_range_eV": 0.0, "absorption_of_a_small_sphere_in_water_um2_per_um3": {"400 to 700 nm": 18, "700 to 1350 nm": 6.5}, "mean_interband_ε2_from_800_to_2500_nm": 37}, "ground_state": {"method": "r²SCAN", "program": "dft", "energy_above_hull_meV_per_atom": 31, "magnetic_order": "none"}, "notes_on_the_results": {"notes": ["The free electrons' plasma energy is 4.38 eV (4.3 across c and 4.6 along c). The mean ε₁ first rises through zero at 2.99 eV, but with an ε₂ of 11 that is too damped to count as a plasmon. The lowest zero that is sharp, or has little loss, is the plasmon at 12.95 eV.", "The mean ε₂ of the transitions between bands is already over 1 at 0.3 eV, the lowest energy that is looked at, so no onset is given. A clear window, in which it stays under 1 just above the plasmon, is looked for only where the plasmon lies under 5 eV.", "At 633 nm, by axis, ε is −2.1 + 18i across c and 2.6 + 15i along c. Depending on the polarisation, it reflects 54% across c and 46% along c, a contrast of 8 points.", "The absorption of a small sphere of it in water has no strong, clear peak between 0.5 and 5 eV, but rises to 90 μm² per μm³ by 5 eV. The sphere's plasmon needs ε₁ near −3.5 and a small ε₂.", "From 5.79 eV to 6.32 eV, ε₁ is negative for one polarisation and positive for another, and that is the widest of several such stretches. But to count as hyperbolic it has to be larger in size than ε₂ in both, and no such range is 0.05 eV wide. Within that stretch it comes nearest at 5.96 eV, where ε is −2.0 + 6.3i across c and 0.58 + 5.3i along c.", "The remaining notes are on the crystal's structure and ground state.", "Learned potentials relaxed some other structures of this formula and put them higher, and DFT didn't calculate them, so one may still be lower."]}, "run_times": {"this_property": ["r²SCAN single point with independent-particle optics (10 atoms, 256 k-points, 103 empty bands): 30 min on 4 vCPUs (Intel Xeon)."]}}